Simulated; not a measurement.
{"formula": "Bi", "space_group": "R-3m", "property": "the elastic constants, and the bulk, shear and Young's moduli", "method": {"name": "small strains, starting from the crystal as relaxed in r²SCAN+D4", "program": "our DFT code", "run_in": "r²SCAN+D4", "as_run": ["Our DFT code strained the relaxed crystal, in r²SCAN+D4."], "by_quantity": ["bulk modulus: r²SCAN+D4, Hill's mean"], "in_general": "The cell is strained slightly along each independent direction, its atoms are relaxed, and the elastic constants are read from the stresses, in the ground state's own method and magnetic order. The moduli are Hill's means for a dense polycrystal at 0 K. They say how a perfect crystal gives at first, and nothing of when it yields or breaks. Our DFT code, VASP or ABINIT gives the forces and stresses, and our own scripts fit the constants to them. Outside our DFT code they also relax the atoms, and they correct VASP's stress for its cutoff."}, "notes": ["Our DFT code strained the relaxed crystal, in r²SCAN+D4."], "caution": "Some of these results are doubtful; see the notes after them.", "structure": {"cell": {"a": 4.521, "c": 12.18}, "sites": [["Bi", "6c", 0, 0, 0.2328]], "relaxed_in": "r²SCAN+D4", "starting_structure": "a measured one from the Crystallography Open Database"}, "values": {"bulk_modulus_in_GPa": 32, "shear_modulus_in_GPa": 16, "Young's_modulus_in_GPa": 41}, "notes_on_the_results": {"notes": ["Elastic constants in GPa (atoms relaxed under strains of about 2%, x along a and y in the plane of a and b): C₁₁ = 77.4, C₁₂ = 24.8, C₁₃ = 22.1, C₃₃ = 30.4, C₄₄ = 14.4, C₁₄ = −9.6.", "A polycrystal, by Hill's mean: bulk modulus 32.2 GPa, shear modulus 15.9 GPa, Young's modulus 40.9 GPa, Poisson's ratio 0.29. The crystal is so anisotropic that the mean is only a rough guide, since Reuss's and Voigt's bounds put the shear modulus between 13.0 and 18.8 GPa.", "A scan of these strained cells with the program dftd4 found no sharp step in D4."]}, "run_times": {"this_calculation": ["Our DFT code, r²SCAN+D4 relaxation in a fixed cell for the elastic constants, 5 runs (2 atoms, 18×18×18 k-mesh): from 9 s (1 step) to 95 s (4 steps) on 16 vCPUs, summing to 5.0 min.", "dftd4, D4 dispersion coefficients under strain (2 atoms): 1 s on 4 vCPUs (Intel Xeon).", "Together these used 79 vCPU-minutes."]}}